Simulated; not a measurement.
{"formula": "Nd2Pt2O7", "space_group": "Fd-3m", "property": "infrared spectrum", "method": {"name": "r²SCAN, from the harmonic vibrations at Γ and the Born charges", "program": "our DFT code", "known_error": "In our tests of r²SCAN on 200 measured infrared and Raman lines of 41 crystals, half of the frequencies were within 1.6% and nine in ten within 7%, soft ones worst, but no intensity was compared with a measurement; none of those tests used our PAW files with 4f in the core."}, "notes": ["By symmetry, the optical modes are A1g + Eg + 4T2g, seen in Raman spectra alone; 7T1u, seen in infrared spectra alone; and 3A2u + 3Eu + 2T1g + 4T2u, seen in neither.", "Only a few kinds of bond are examined in naming a mode's motion, so it may also stretch others.", "The lines are at their harmonic, transverse frequencies. Stability away from Γ wasn't calculated. Intensities are areas, averaged over directions and for a mole of the formula as it's written. A relative one has the largest as 100, and is null where symmetry forbids the line. Only the main shares of the kinetic energy are given.", "The values leave out spin–orbit coupling.", "The remaining notes are on the crystal's structure and ground state.", "Nd is calculated as trivalent, with its 4f electrons held in the core, so their moment and levels are left out. Its PAW file is pslibrary's, regenerated with an added f projector that was set by agreement with VASP.", "In our tests on compounds of Rh, Ir, Pd, Pt or Au with oxygen or a halogen, the gap in r²SCAN was typically 30 to 50% narrower than HSE06's, which may itself be too wide.", "The ground state's values with spin–orbit coupling are our DFT code's without it, plus the changes that VASP finds in r²SCAN, since our DFT code can't add it with our PAW files that hold 4f electrons in the core."], "values": {"infrared_active_lines": 7, "strongest_line_cm-1": 568, "its_intensity_km_per_mol": 3644, "total_intensity_km_per_mol": 6786, "highest_polar_longitudinal_frequency_cm-1": 636, "lines": [{"frequency_cm-1": 65, "symmetry": "T2u", "relative_intensity": null, "raman_active": false, "kinetic_energy": "Nd 96%"}, {"frequency_cm-1": 103, "symmetry": "Eu", "relative_intensity": null, "raman_active": false, "kinetic_energy": "Nd 74%, Pt 22%"}, {"frequency_cm-1": 107, "symmetry": "T1u", "relative_intensity": 11, "raman_active": false, "kinetic_energy": "Nd 51%, Pt 42%"}, {"frequency_cm-1": 144, "symmetry": "T1u", "relative_intensity": 4, "raman_active": false, "kinetic_energy": "Nd 76%, Pt 18%"}, {"frequency_cm-1": 164, "symmetry": "T2u", "relative_intensity": null, "raman_active": false, "kinetic_energy": "Pt 90%"}, {"frequency_cm-1": 200, "symmetry": "T1u", "relative_intensity": 2, "raman_active": false, "kinetic_energy": "Pt 65%, Nd 25%"}, {"frequency_cm-1": 203, "symmetry": "Eu", "relative_intensity": null, "raman_active": false, "kinetic_energy": "Pt 66%, Nd 26%"}, {"frequency_cm-1": 211, "symmetry": "A2u", "relative_intensity": null, "raman_active": false, "kinetic_energy": "Pt 93%"}, {"frequency_cm-1": 259, "symmetry": "T1g", "relative_intensity": null, "raman_active": false, "kinetic_energy": "O 100%"}, {"frequency_cm-1": 289, "symmetry": "A2u", "relative_intensity": null, "raman_active": false, "kinetic_energy": "Nd 97%"}, {"frequency_cm-1": 314, "symmetry": "T1u", "relative_intensity": 17, "raman_active": false, "kinetic_energy": "O 89%"}, {"frequency_cm-1": 328, "symmetry": "T2g", "relative_intensity": null, "raman_active": true, "kinetic_energy": "O 100%"}, {"frequency_cm-1": 343, "symmetry": "T2u", "relative_intensity": null, "raman_active": false, "kinetic_energy": "O 96%"}, {"frequency_cm-1": 430, "symmetry": "T1u", "relative_intensity": 49, "raman_active": false, "kinetic_energy": "O 89%"}, {"frequency_cm-1": 441, "symmetry": "Eg", "relative_intensity": null, "raman_active": true, "kinetic_energy": "O 100%"}, {"frequency_cm-1": 457, "symmetry": "T2g", "relative_intensity": null, "raman_active": true, "kinetic_energy": "O 100%"}, {"frequency_cm-1": 510, "symmetry": "A1g", "relative_intensity": null, "raman_active": true, "kinetic_energy": "O 100%"}, {"frequency_cm-1": 510, "symmetry": "A2u", "relative_intensity": null, "raman_active": false, "kinetic_energy": "O 96%"}, {"frequency_cm-1": 537, "symmetry": "T1u", "relative_intensity": 3, "raman_active": false, "kinetic_energy": "O 94%"}, {"frequency_cm-1": 548, "symmetry": "Eu", "relative_intensity": null, "raman_active": false, "kinetic_energy": "O 88%"}, {"frequency_cm-1": 568, "symmetry": "T1u", "relative_intensity": 100, "raman_active": false, "kinetic_energy": "O 90%", "motion": "stretches Pt–O"}, {"frequency_cm-1": 577, "symmetry": "T2g", "relative_intensity": null, "raman_active": true, "kinetic_energy": "O 100%"}, {"frequency_cm-1": 588, "symmetry": "T2u", "relative_intensity": null, "raman_active": false, "kinetic_energy": "O 95%", "motion": "stretches Pt–O"}, {"frequency_cm-1": 610, "symmetry": "T1g", "relative_intensity": null, "raman_active": false, "kinetic_energy": "O 100%", "motion": "stretches Pt–O"}, {"frequency_cm-1": 639, "symmetry": "T2g", "relative_intensity": null, "raman_active": true, "kinetic_energy": "O 100%", "motion": "stretches Pt–O"}]}, "structure": {"origin_choice": 2, "cell": {"a": 10.428}, "sites": [["Nd", "16c", 0, 0, 0], ["Pt", "16d", 0.5, 0.5, 0.5], ["O", "8a", 0.125, 0.125, 0.125], ["O", "48f", 0.4161, 0.125, 0.125]], "relaxed_in": "r²SCAN", "starting_structure": "a measured one from the Crystallography Open Database"}, "ground_state": {"method": "r²SCAN", "program": "our DFT code", "energy_above_hull_meV_per_atom": 0, "magnetic_order_without_4f_moments": "none"}, "notes_on_the_results": {"notes": ["The Born charges, as means over directions and each element's atoms, are 4.18 for Nd, 2.71 for Pt and −1.97 for O. A line's dipole needn't follow from the mean Born charges, since their principal values run from 0.99 to 3.57 for Pt and from −2.95 to −1.22 for O. A flat surface's strongest phonon polariton, at which the permittivity is −1, lies at 626 cm⁻¹."]}, "run_times": {"this_property": ["Our DFT code, r²SCAN DFPT Γ-point phonons, permittivity and Born charges with their ground state (22 atoms, 4×4×4 k-mesh, 4×4×4 k-mesh for the field's response in a reduced basis): 6.3 min on 16 vCPUs (AMD EPYC)."]}}